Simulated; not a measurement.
{"formula": "Sr2MgTeO6", "space_group": "C2/m", "property": "elastic stiffness", "method": {"name": "r²SCAN, from the stresses under small strains with the atoms relaxed, at 0 K", "program": "dft", "known_error": "In our tests of r²SCAN on semiconductors and insulators without moments, the bulk modulus was typically 6% from the measured one (167 crystals), and the shear modulus 4%, mostly too high (57)."}, "notes": ["The values leave out spin–orbit coupling.", "The remaining notes are on the crystal's structure and ground state.", "The gap in r²SCAN is typically 20 to 30% too narrow, by our tests."], "caution": "Some of these results are doubtful; see the notes after them.", "values": {"bulk_modulus_GPa": null, "shear_modulus_GPa": null, "young_modulus_GPa": null, "poisson_ratio": null, "elastically_stable": null, "elastic_constants_GPa": null, "density_g_per_cm3": 5.65}, "structure": {"cell": {"a": 9.694, "b": 5.596, "c": 5.63, "beta": 125.43}, "sites": [["Sr", "4i", 0.2499, 0, 0.7481], ["Mg", "2a", 0, 0, 0], ["Te", "2d", 0, 0.5, 0.5], ["O", "4i", 0.2594, 0, 0.2133], ["O", "8j", 0.024, 0.2584, 0.2842]], "relaxed_in": "r²SCAN", "starting_structure": "a calculated one from the Materials Project"}, "ground_state": {"method": "r²SCAN", "program": "dft", "energy_above_hull_meV_per_atom": 0, "magnetic_order": "none"}, "notes_on_the_results": {"notes": ["A strain of about 1% moves atoms by up to 0.23 Å, too far for the stresses to be taken as linear in it, so there are no reliable elastic constants. The crystal is very soft along that motion, or unstable. Atoms of the site O2, counting that element's sites in the structure's order, move furthest, one of them roughly along [011], under the strain ε₅ = +1.5%, ε₆ = −1.5% (x along a and y in the plane of a and b).", "A linear fit to the stresses all the same gives, in GPa, C₁₁ = 258, C₁₂ = 80.9, C₁₃ = 75.0, C₂₂ = 234, C₂₃ = 75.2, C₃₃ = 260, C₄₄ = 35.0, C₅₅ = 56.3, C₆₆ = 56.9, C₁₅ = −22.0, C₂₅ = 10.3, C₃₅ = 6.9, C₄₆ = 5.0 (atoms relaxed under strains of about 1%, x along a and y in the plane of a and b). Hill's mean of those gives a bulk modulus of 135 GPa and a shear modulus of 60.1 GPa. These numbers may be far off, and don't count as results."]}, "run_times": {"this_property": ["r²SCAN relaxation in a fixed cell for the elastic constants, 7 runs (10 atoms, 144 k-points): from 5 s (3 steps) to 87 s (16 steps) on 16 vCPUs, summing to 2.9 min.", "r²SCAN relaxation in a fixed cell for the elastic constants (10 atoms, 144 k-points, 8 steps): 34 s on 4 vCPUs (Intel Xeon 6975P-C).", "Together these used 49 vCPU-minutes."]}}